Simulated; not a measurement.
{"formula": "Yb3Fe5O12", "space_group": "Ia-3d", "property": "electric field gradients and quadrupole couplings", "method": {"name": "r²SCAN+U (U = 2.5 eV on Fe)", "program": "dft", "known_error": "In our tests on 74 crystals, none a known magnet or with a U, 83 quadrupole couplings lay typically 10% from the measured ones, but small ones can be far off, and in four salts with nearly degenerate d orbitals Fe's Mössbauer splittings were mostly 1.6 to 3 times too large."}, "notes": ["The gradients are for atoms at rest. Vzz is the tensor's principal value of largest size. A coupling is the size of eQVzz/h, for the isotope's tabulated quadrupole moment Q (Stone, IAEA, INDC(NDS)-0833, 2021). A site's number counts its element's sites in the structure's order.", "Spin–orbit coupling is left out, which can move the gradients at and beside Yb. In our tests it moved some heavy elements' by next to nothing, and Bi's in Bi₂Se₃ by over half.", "The gradients are those of the magnetic state, whose order, uneven filling of the orbitals or slight distortion can give a site a gradient or an asymmetry that the structure's symmetry forbids. Where it makes a site's atoms differ, the largest is given. An NQR line leaves out the hyperfine field of that order, which would split it.", "The remaining notes are on the crystal's structure and ground state.", "r²SCAN binds trivalent Yb too weakly, by about 0.6 eV for each Yb atom beyond its usual error, and divalent YbCl₂ by 0.4, in our tests against measurement. It also puts Yb's filled 4f levels too high, which narrows the gap of a compound of divalent Yb or closes it.", "Beside the open 4f shell of trivalent Ce, Eu or Yb, the gap in r²SCAN+U usually opens at the 4f levels, and was 4 to 8 times too narrow in our tests on five oxides.", "r²SCAN+U can choose the wrong magnetic order, or give one to a crystal that really has none."], "caution": "The crystal's structure or ground state is in some doubt; see the notes after the results.", "structure": {"cell": {"a": 12.296}, "sites": [["Yb", "24c", 0.125, 0, 0.25], ["Fe", "16a", 0, 0, 0], ["Fe", "24d", 0.375, 0, 0.25], ["O", "96h", 0.0265, 0.0587, 0.6511]], "relaxed_in": "r²SCAN+U (U = 2.5 eV on Fe)", "starting_structure": "a calculated one from the Materials Project"}, "values": {"sites": {"Yb": {"Vzz_1e21_V_per_m2": null}, "Fe1": {"Vzz_1e21_V_per_m2": -2.81, "asymmetry": 0.0}, "Fe2": {"Vzz_1e21_V_per_m2": -5.1, "asymmetry": 0.0}, "O": {"Vzz_1e21_V_per_m2": 2.69, "asymmetry": 0.75, "Vzz_axis": "at 24° to its shortest bond (to Fe)", "isotope": "17O", "quadrupole_coupling_size_MHz": 1.67, "highest_NQR_line_MHz": 0.46}}}, "ground_state": {"method": "r²SCAN+U", "program": "dft", "energy_above_hull_meV_per_atom": 0, "magnetic_order": "ferrimagnetic"}, "notes_on_the_results": {"notes": ["In 10²¹ V/m², Vzz comes out as +6.06 (asymmetry 0.08) at Yb. That isn't given as a value, since the f shell may be partly filled, and this calculation can't be relied on for which of its orbitals are filled.", "By Löwdin's projections, O's p orbital along the axis of Vzz holds 1.66 electrons, and the two across it 1.73 each on average. These counts move charge from anions to cations, so they compare only between sites with like neighbours, and to about 0.03 electron. In our tests an imbalance of under 0.2 electron followed the gradient poorly.", "The remaining notes are on the crystal's structure and ground state.", "The electrons with a U may settle in several states, and this is the lowest that a search found in this cell.", "The ground state's band edges weren't searched for again with spin–orbit coupling, so its gap with that may be too wide."]}, "run_times": {"this_property": ["r²SCAN+U single point with electric field gradients (80 atoms, 4×4×4 k-mesh, spin-polarised): 4.9 min on 16 vCPUs (Intel Xeon).", "r²SCAN+U single point (80 atoms, 4×4×4 k-mesh, spin-polarised): 5.6 min on 16 vCPUs (Intel Xeon).", "Together these used 2.8 vCPU-hours."]}}